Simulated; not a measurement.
{"formula": "Zr2GeSiTe2", "space_group": "P-4m2", "property": "phonon-limited electrical resistivity", "method": {"name": "Harmonic phonons and their coupling to the electrons by linear response in r²SCAN, without spin–orbit coupling, and then the Boltzmann equation, whose result our own script scales to the converged plasma energy", "program": "dft", "known_error": "In our tests it gave 0.35 to 1.6 times the measured resistivities of 37 compounds, and typically 0.85 times."}, "notes": ["Ge and Si are ordered here on sites with like surroundings, over which a real sample may mix them at random. The resistivity is the ordered model's. Scattering by disorder is left out, and can far outweigh the phonons', so the disordered alloy's may be many times higher.", "The mesh of phonons stands for a supercell 11 Å wide. The electrons' smearing of 0.4 eV, with which the phonons were calculated, can hide a weak charge-density wave. For the sums over the Fermi surface, the phonons and their coupling were interpolated onto a much denser mesh.", "The resistivity that is given without an axis is the inverse of the conductivity's mean over directions, the mean free path is a mean too, and the plasma energy a root mean square.", "In our tests on 20 superconductors, λ in r²SCAN was typically 1.5 times the value inferred from experiment."], "caution": "Some of these results are doubtful; see the notes after them.", "structure": {"cell": {"a": 3.724, "c": 9.775}, "sites": [["Zr", "2g", 0, 0.5, 0.219], ["Ge", "1a", 0, 0, 0], ["Si", "1b", 0.5, 0.5, 0], ["Te", "2g", 0, 0.5, 0.647]], "relaxed_in": "r²SCAN+rVV10", "starting_structure": "a calculated one from the Open Quantum Materials Database"}, "values": {"resistivity_300K_microohm_cm": 19, "resistivity_by_axis_300K_microohm_cm": {"a": 13, "c": 150}, "resistivity_rise_300K_percent_per_K": 0.38, "resistivity_77K_microohm_cm": 2.3, "resistivity_of_8nm_wire_along_best_of_three_axes_300K_microohm_cm": 37, "current_weighted_mean_free_path_300K_nm": 16, "drude_lifetime_300K_fs": 22, "electronic_thermal_conductivity_by_wiedemann_franz_300K_W_per_m_K": 38, "plasma_energy_eV": 3.4, "plasma_energy_by_axis_eV": {"a": 4.1, "c": 1.1}, "root_mean_square_fermi_speed_1e6_m_per_s": 0.7, "states_of_both_spins_at_fermi_level_per_eV_per_atom": 0.22, "electron_phonon_coupling_lambda": 0.19, "transport_electron_phonon_coupling": 0.21, "phonon_energy_below_which_half_of_the_transport_coupling_lies_meV": 24, "phonon_energy_below_which_half_of_the_resistivity_at_77K_lies_meV": 16}, "ground_state": {"method": "r²SCAN+rVV10", "program": "dft", "energy_above_hull_meV_per_atom": 4, "magnetic_order": "none"}, "notes_on_the_results": {"notes": ["The values aren't for the structure given, but for the one to which it relaxes again in r²SCAN without dispersion forces, where its volume is 4.1% larger and its cell's proportions change by 4%.", "In μΩ cm, the resistivity is 1207 times the transport coupling, λ_tr, over the square of the plasma energy in eV, times 0.93 for how fully 300 K excites the phonons, and times 0.96 for the rest: the current favours the states that scatter least, and the bands change within kT of the Fermi level. The rise with temperature and the value at 77 K are by Ziman's formula, which at 77 K lay 10 to 80% above the full Boltzmann equation in our tests.", "The wire is a square one along a, the best of three directions at right angles, whose walls scatter every electron diffusely. Wires in other directions may differ: in our two tests on cubic metals, they gave up to 7% more in NiAl, and about twice as much in ReO₃.", "The mean free path isn't scaled to the converged plasma energy, and its convergence with the mesh for the Fermi surface wasn't checked. With an eighth of the points on the mesh for the Fermi surface, the resistivity comes out 3% lower, and changes by up to 3% along single directions, and the wire's differs by 1%. The full mesh's density of states is within 3% of the converged one. The phonons' own mesh wasn't refined. At q = (0.5, 0, 0), q = (0.5, 0, 0.5), q = (0.5, 0.5, 0) and q = (0.5, 0.5, 0.5) in the reciprocal axes of the cell that is given, where a distortion would double the primitive cell, the phonons are merely interpolated, so an instability there could be missed."]}, "run_times": {"this_property": ["r²SCAN single point (6 atoms, 72 k-points): 8 s on 4 vCPUs (Intel Xeon).", "r²SCAN relaxation (6 atoms, 294 k-points, 7 steps): 47 s on 4 vCPUs (Intel Xeon).", "r²SCAN relaxation (6 atoms, 600 k-points, 5 steps): 14 s on 16 vCPUs (Intel Xeon).", "r²SCAN DFPT electron–phonon coupling with its ground state, Boltzmann resistivity and Eliashberg equations (6 atoms, 486 k-points, 18-point q-mesh, 9,216-point fine k- and q-mesh): 12 min on 60 vCPUs (Intel Xeon).", "Together these used 12 vCPU-hours."]}}